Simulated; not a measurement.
{"formula": "KIF4", "space_group": "I4/mcm", "property": "refractive index and optical absorption", "method": {"name": "r²SCAN by independent particles, moved to HSE06's gap, without excitons, local fields, phonons or spin–orbit coupling", "program": "dft", "known_error": "In our tests on 54 crystals with direct gaps over 1.2 eV, it missed the refractive index measured below the gap by 3% on average, while Abbe numbers were about a quarter too high, and absorption near the edge was often only half the measured."}, "notes": ["Local fields, which are strong in a molecule or a molecular ion, would lower the index most along its bonds, and can halve the birefringence. If p, d or f levels of I form a band edge, spin–orbit coupling mixes them, which can brighten a weak or forbidden transition, though not one that parity forbids, and can shrink the spread between polarisations.", "The onsets rest on HSE06's gap, which is too narrow in such halides, and leave out excitons, which lower a real edge and so take back part of that error. In our tests on five, that gap lay from 1.5 eV under the measured edge of absorption to 0.3 above it.", "Coordinates of k are in the reciprocal axes of the conventional cell.", "The remaining notes are on the crystal's structure and ground state.", "The gap of a halide in r²SCAN is typically 25 to 35% too narrow, by our tests."], "caution": "Some of these results are doubtful; see the notes after them.", "structure": {"cell": {"a": 6.338, "c": 11.369}, "sites": [["K", "4a", 0, 0, 0.25], ["I", "4d", 0, 0.5, 0], ["F", "16l", 0.1593, 0.6593, 0.1284]], "relaxed_in": "r²SCAN", "starting_structure": "a calculated one, made by putting other elements into a structure from the Materials Project or the Crystallography Open Database and relaxing it with the learned potential PET-OMat"}, "values": {"refractive_index_at_long_wavelengths": 1.6, "electronic_permittivity": 2.56, "refractive_index_at_589_nm": 1.62, "refractive_index_at_589_nm_by_polarisation": {"across c": 1.58, "along c": 1.71}, "birefringence_at_long_wavelengths": 0.128, "birefringence_at_589_nm": 0.137, "abbe_number": 35, "onset_of_direct_absorption_at_1_per_μm_eV": 4.88, "onset_above_band_gap_eV": 0.37, "onset_of_direct_absorption_at_10_per_μm_eV": 6.49, "direct_absorption_at_589_nm_per_μm": 0, "efficiency_of_an_ideal_solar_cell_0.5_μm_thick_by_direct_absorption_percent": 0.0}, "ground_state": {"method": "r²SCAN", "program": "dft", "energy_above_hull_meV_per_atom": 0, "magnetic_order": "none"}, "notes_on_the_results": {"notes": ["Every transition is moved up by 1.05 eV, which makes the least direct gap 4.52 eV, as in HSE06. That is also its band gap, to within 0.02 eV.", "The transition across r²SCAN's least direct gap, at the zone-boundary point k = (0, 0, 1), is forbidden or nearly so: its Kane energy 2|p|²/m is under 0.01 eV. The first transition at that point whose mean Kane energy is 1 eV or more lies 1.72 eV higher.", "Direct absorption that is under 1 per μm, but can still matter in a thick piece, begins at the least direct gap of 4.52 eV.", "Some polarisation reaches 1 per μm at 4.86 eV, and each has done so by 6.23 eV. But they don't all reach it at once until 6.47 eV. By axis, it is first reached at 4.86 eV across c and 6.22 eV along c.", "Up to 12 eV, the mean ε₂, smoothed by 0.1 eV, has peaks of 0.30 at 5.0 eV, 6.3 at 6.8 eV, 4.5 at 9.1 eV and 1.0 at 11.6 eV.", "Spin–orbit coupling, which is left out, narrows the least direct gap by 0.06 eV, and may move the onsets by as much."]}, "run_times": {"this_property": ["HSE06 single point with band energies (12 atoms, 3×3×3 k-mesh, bands at 5 k-points): 18 s on 16 vCPUs (Intel Xeon).", "r²SCAN single point with independent-particle optics (12 atoms, 75 k-points, 99 bands, k·p interpolation between the k-points): 70 s on 4 vCPUs (Intel Xeon).", "r²SCAN single point with independent-particle optics (12 atoms, 75 k-points, 1 k-point for the optics, 22 empty bands): 10 s on 4 vCPUs (Intel Xeon).", "Together these used 10 vCPU-minutes."]}}